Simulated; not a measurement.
{"formula": "LiMgPdSn", "space_group": "F-43m", "property": "Mössbauer parameters", "of": {"nucleus": "119Sn"}, "method": {"name": "r²SCAN", "program": "dft", "known_error": "In our tests its isomer shifts missed 27 measured ones by 0.12 mm/s on average, and its splittings were typically a quarter off, and too large for tin(II)."}, "notes": ["The parameters are for atoms at rest. Velocities are for the γ ray of 23.87 keV.", "The isomer shift is against CaSnO₃ or SnO₂, from the density at the nucleus by a straight line that is fitted to the measured shifts of 27 sites. How well it ranks similar crystals hasn't been tested.", "The values leave out spin–orbit coupling."], "structure": {"cell": {"a": 6.46}, "sites": [["Li", "4a", 0, 0, 0], ["Mg", "4c", 0.25, 0.25, 0.25], ["Pd", "4b", 0.5, 0.5, 0.5], ["Sn", "4d", 0.75, 0.75, 0.75]], "relaxed_in": "r²SCAN", "starting_structure": "a measured one from the Crystallography Open Database"}, "values": {"sites": {"Sn": {"isomer_shift_mm_per_s": 1.61, "quadrupole_splitting_mm_per_s": 0}}}, "ground_state": {"method": "r²SCAN", "program": "dft", "energy_above_hull_meV_per_atom": 0, "magnetic_order": "none"}, "notes_on_the_results": {"notes": ["By Löwdin's projections, Sn's valence shell holds 1.50 s and 3.74 p electrons. These counts move charge from anions to cations, so they compare only between sites with like neighbours, and to about 0.03 electron. In a few test crystals an s electron was worth about +3.6 mm/s of shift, and a p electron −0.4."]}, "run_times": {"this_property": ["r²SCAN single point with electric field gradients, 2 runs (4 atoms): 15 s (18×18×18 k-mesh) and 30 s (25×25×25 k-mesh) on 4 vCPUs (AMD EPYC).", "r²SCAN single point (4 atoms, 15×15×15 k-mesh): 13 s on 4 vCPUs (AMD EPYC).", "Together these used 3.9 vCPU-minutes."]}}